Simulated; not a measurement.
{"formula": "C4H9CaCl2N3O11", "space_group": "P-1", "property": "orbital make-up of the electronic states", "method": {"name": "r²SCAN+rVV10, with Löwdin's projections of the states", "program": "our DFT code", "known_error": "In our tests on 61 crystals, our DFT code and VASP agreed within 0.05 eV on a centre and 1 point on a share nine times in ten, but another choice of orbitals often changes a share by 10 to 60% of itself, and typically moves a centre by 0.1 eV, or by 0.3 for an early metal's d and 0.7 for a metal's p."}, "notes": ["Our DFT code projects the states on free atoms' orbitals, made orthogonal by Löwdin's method, and our own script averages over energy, so counts and shares are approximate.", "A shell's centre is the mean energy of the middle 80% of its filled states, over all its element's atoms, and its marks are the means around their 10% and 90% points. Its count includes its share of the bonds, so a formally empty shell has one too.", "Energies are from the valence-band top, and states are counted down to −12 eV. A shell may have gaps between its marks, so its centre is a mean and needn't be a level. Weight in a distant band can pull a mark far out, and the centre too.", "The shares of the highest filled and the lowest empty state are means over any states that are degenerate with them. Those within 0.3 eV can differ, since a flatter band nearby can outweigh that state.", "The rest of the states lies in shells that aren't named, such as most elements' outer s, or in no orbital, as between the atoms. Most metals' empty p shells aren't projected on, so their neighbours' counts and shares take in part of that weight.", "The empty d shell of Ca is projected on for the shares, and not for the counts.", "The d shell of Ca is wide enough to take in part of the neighbours' states, so its weight in the filled states can be too high.", "The remaining notes are on the crystal's structure and ground state.", "In a crystal of molecules, the gap in r²SCAN+rVV10 was typically 35 to 45% narrower than by G₀W₀ in our tests."], "caution": "Some of these results are doubtful; see the notes after them.", "structure": {"cell": {"a": 6.835, "b": 9.754, "c": 10.332, "alpha": 62.86, "beta": 85.05, "gamma": 85.91}, "sites": [["Ca", "2i", 0.0197, 0.1162, 0.1112], ["C", "2i", 0.118, 0.2568, 0.7976], ["C", "2i", 0.2336, 0.4704, 0.8062], ["C", "2i", 0.2234, 0.4693, 0.5777], ["C", "2i", 0.2702, 0.5448, 0.6521], ["O", "2i", 0.0551, 0.1217, 0.8641], ["O", "2i", 0.1167, 0.2111, 0.4327], ["O", "2i", 0.1733, 0.891, 0.6837], ["O", "2i", 0.1585, 0.2931, 0.1783], ["O", "2i", 0.1953, 0.9157, 0.3487], ["O", "2i", 0.2572, 0.4515, 0.2754], ["O", "2i", 0.2967, 0.7854, 0.9819], ["O", "2i", 0.3715, 0.0191, 0.1216], ["O", "2i", 0.3729, 0.7474, 0.2681], ["O", "2i", 0.4352, 0.2178, 0.3207], ["O", "2i", 0.4553, 0.0994, 0.6613], ["N", "2i", 0.1572, 0.3294, 0.8749], ["N", "2i", 0.1441, 0.328, 0.6493], ["N", "2i", 0.2749, 0.5374, 0.8865], ["H", "2i", 0.1173, 0.2689, 0.5934], ["H", "2i", 0.1077, 0.8823, 0.6085], ["H", "2i", 0.2451, 0.4829, 0.9954], ["H", "2i", 0.2465, 0.5145, 0.4608], ["H", "2i", 0.3248, 0.6454, 0.839], ["H", "2i", 0.2855, 0.9542, 0.6367], ["H", "2i", 0.3091, 0.7477, 0.0856], ["H", "2i", 0.3343, 0.6567, 0.5977], ["H", "2i", 0.4075, 0.8521, 0.9373], ["Cl", "2i", 0.2444, 0.2937, 0.3033], ["Cl", "2i", 0.3732, 0.8936, 0.2716]], "relaxed_in": "r²SCAN+rVV10", "starting_structure": "a measured one from the Crystallography Open Database"}, "values": {"filled_shells": {"C 2p": {"electrons_per_atom": 2.4, "centre_eV": -5.52, "lower_mark_eV": -10.1, "upper_mark_eV": -1.2}, "O 2p": {"electrons_per_atom": 4.8, "centre_eV": -3.84, "lower_mark_eV": -8.3, "upper_mark_eV": -1.4}, "N 2p": {"electrons_per_atom": 3.9, "centre_eV": -5.09, "lower_mark_eV": -10.5, "upper_mark_eV": -0.5}, "H 1s": {"electrons_per_atom": 0.5, "centre_eV": -7.06, "lower_mark_eV": -10.1, "upper_mark_eV": -4.6}, "Cl 3p": {"electrons_per_atom": 1.4, "centre_eV": -8.32, "lower_mark_eV": -8.8, "upper_mark_eV": -6.5}}, "shares_within_0.3_eV_of_the_valence_band_top_percent": {"N 2p": 46, "C 2p": 43, "O 2p": 9, "the rest": 1}, "shares_within_0.3_eV_of_the_conduction_band_bottom_percent": {"C 2p": 63, "N 2p": 28, "Ca 3d": 2, "O 2p": 1, "the rest": 5}, "shares_of_the_highest_filled_state_percent": {"N 2p": 46, "C 2p": 44, "O 2p": 9, "the rest": 1}, "shares_of_the_lowest_empty_state_percent": {"C 2p": 61, "N 2p": 29, "Ca 3d": 3, "O 2p": 1, "the rest": 6}}, "ground_state": {"method": "r²SCAN+rVV10", "program": "our DFT code", "energy_above_hull_meV_per_atom": 613, "magnetic_order": "none"}, "notes_on_the_results": {"notes": ["What a shell has below the lowest energy that is counted, as in the 2s bands of N, O and F, is left out, so its count can be short. That limit may run through a band here, so the marks and centres of C 2p, N 2p and H 1s may depend on it.", "The remaining notes are on the crystal's structure and ground state.", "Its volume ends 7% smaller than in the measured structure from which it began. The calculation leaves out thermal and zero-point expansion."]}, "run_times": {"this_property": ["Our DFT code, r²SCAN+rVV10 single point with density of states, 2 runs (60 atoms, 36 k-points, 336-point k-mesh for the density of states): 2.2 to 2.4 min each on 16 vCPUs (AMD EPYC).", "Of these, the runs added for the analysis of the shells (methods run: r²SCAN+rVV10) used 39 vCPU-minutes.", "Of these, the runs added for the analysis of the band edges (methods run: r²SCAN+rVV10) used 36 vCPU-minutes.", "A calculation may also rest on runs that weren't added for it."]}}